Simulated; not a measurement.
{"step": "MoCp(CO)2(NO)* → MoCp(CO)2* + NO*", "covered_by": "O*, 12 in the cell, or 6.8 a nm²", "abbreviations": {"Cp": "cyclopentadienyl, C5H5"}, "face": "Mo(110)", "about": "Part of a network of reactions for the thermal atomic layer deposition of Mo on itself. The slab was cut from the crystal at rev-vdW-DF2's lattice (a = 3.149 Å), and is 6.7 Å thick, with its lowest 50% of atoms held. In rev-vdW-DF2's tests of this slab with Cl, CO and an adatom, a finer k-mesh than the energies' moved an energy of adsorption by up to 0.03 eV (1.5%), a wider cell (where the site was the same) by 0.02 eV (0.8%), and more held layers by 0.02 eV (0.9%), where the percentages are of those energies' mean size. ", "method": "Plane-wave PAW DFT in our DFT code. rev-vdW-DF2 made the structures and vibrations, from starts that learned potentials proposed, and r²SCAN+rVV10, optB88-vdW and RPBE are single points on those structures. optB88-vdW is close kin to rev-vdW-DF2, so their agreement shows little. RPBE has no dispersion, so it binds large fragments too weakly, to the slab and to each other. A star marks what is adsorbed. Energies are electronic, with no zero-point energy unless they say so. PET-MAD ran with D3 dispersion. The slab is Mo100, with its lowest 50 atoms held, in a cell of 1.75 nm² by 25 Å, with a dipole correction. Its k-mesh is 2×2 shifted for structures and 3×3 for energies, which are extrapolated from a Gaussian smearing of 0.2 eV. Each energy had a search for lower electronic states. rev-vdW-DF2's also tested for a magnet, and the other methods have spin only where it found one. In a bond or a structure the slab's atoms are marked (s) and the layer's (l), and z is from the slab's highest atom under the layer alone. Atoms count as bonded within 1.22 times the sum of their covalent radii plus 0.1 Å, and hollows of different stacking aren't told apart. Wavenumbers are with the slab held still, so by the reduced mass the stretch of a bond to one of its atoms is too low, by up to about half where that atom is much the lighter. The layer is held still too, so the stretch of a heavy atom's bond to one of its light atoms can be several times too low. The layer's copies are spectators, and whatever the equation names is added to them. Every structure has that same count, which stay whole on the slab but are arranged anew, and its energy is taken against the layer alone, as its own search arranged it, which needn't be the lowest way. What is added can squeeze the spectators into the rest of a small cell, which can cost more than on a wide face at this coverage. Only a metal atom that is added, bare or in a complex, may bond to spectators, and not if one of its ligands is their like. Any other bond to one counts as another species, and so as another step. Whether such a layer would form, or last at a process's temperature, isn't tested here. Each reactant and product is at its lowest found, in a cell of its own with the whole layer. But MoCp(CO)2(NO)* was sought by landing the free molecule, so a lower form may lie behind a barrier. A path may pass through such a form, and the values still count from the given one.", "the_layer_alone_in_rev-vdW-DF2": {"copies_by_their_bonds": {"O to 3 Mo": 12}}, "search": "The learned potential PET-MAD began 18 scans and 40 guesses with the bonds half made, tried tops in 80 further arrangements of the spectators, and refined the lowest. DFT tried 3 of its lowest paths, and a lower one may exist. Moves between sites, of the spectators too, are taken to be faster than the step.", "known_errors": ["Against 15 barriers of small molecules on Ru, Rh, Ir and NiAl, derived from measurements (three are those of functionals that match molecular beams, one of them RPBE), the mean absolute error was 0.41 eV (46% of the mean size) in rev-vdW-DF2, 0.50 (55%) in r²SCAN+rVV10, 0.35 (39%) in optB88-vdW and 0.16 (18%) in RPBE. On average rev-vdW-DF2 put the 7 from the gas 0.56 eV (77%) too low, the 5 splittings on the surface 0.29 eV (31%) too low and the 3 recombinations 0.28 eV (22%) too high. In rev-vdW-DF2, 29 differences between them of over 0.2 eV (0.87 on average) were 58% off, and 86% had the right sign. So rev-vdW-DF2 missed our pass mark (0.2 eV and 25%, with differences under 50% off and 85% right in sign). RPBE met it. Trends between faces are barely tested. No measured case had a halogen, a precursor or a large ligand, or was on Mo or a silicide.", "In all 26 whole reactions that were checked against tabulated enthalpies (of metal halides, carbonyls and RuO₄), all four methods put the way from the gaseous precursor to the film too far uphill, by a mean 1.6 to 1.9 eV a molecule (47% to 57% of the mean size). Their spread doesn't show this error, and how it's shared among the steps is unknown.", "That check is of clean faces. Among spectators only two values were checked, water's binding among O on Ru and CO's barrier to burning among O on Rh (with 0.44 of a layer, against the measured 0.5), and the mean absolute error was 0.18 eV (20% of the mean size) in rev-vdW-DF2, 0.33 (37%) in r²SCAN+rVV10, 0.18 (21%) in optB88-vdW and 0.27 (30%) in RPBE. These are too few for a pass.", "A lower arrangement may exist. A fragment that is no step's reactant has seldom had such a start.", "It found one for 1 of the 2 that had none.", "In 14 random cases with no spin in the narrower cells, VASP's r²SCAN+rVV10 gave the saddles' heights over their two ends within 0.008 eV of this program's on average (1.0% of their mean size), and 0.04 eV at worst."], "outcome": "On the lowest proposed path DFT couldn't converge this step's saddle, so the barrier is only an estimate, which may be too high or too low. The top is no stationary point: DFT relaxed it with its reacting coordinates held where PET-MAD's path was highest, and with springs on any other bond within the adsorbate that was about to part. ", "top_above_the_reactants_eV": {"clean": {"rev-vdW-DF2": 0.52, "r²SCAN+rVV10": 0.51, "optB88-vdW": 0.53, "RPBE": 0.55}}, "top_above_the_free_molecule_eV": {"clean": {"rev-vdW-DF2": -5.62, "r²SCAN+rVV10": -6.26, "optB88-vdW": -5.43, "RPBE": -2.95}}, "entrance": "PET-MAD pressed the molecule through the layer onto the slab and lifted it off in several ways, and DFT relaxed only the highest point of the lowest one or two, with the height of its centre held and springs that keep its bonds from stretching far, which can raise it. A point whose layer then moved by over 0.8 Å is passed over, so the easiest way in may be lower. It lay 3.7 Å from the slab, and at -0.33 eV against the free molecule in rev-vdW-DF2. So no clear barrier over the gas was seen, but the potential may hide one further in.", "in_rev-vdW-DF2": {"apart": {"MoCp(CO)2(NO)*": "Mo to 3 Mo; C to 3 Mo (×2); O to 1 Mo; O to 2 Mo (×2); N to 3 Mo"}, "at_the_top": {"bonds_to_the_slab_Å": {"Mo1–Mo(s)": [2.67, 2.9, 3.08, 3.16], "C12–Mo(s)": [2.19, 2.21, 2.45], "O13–Mo(s)": [2.18], "C14–Mo(s)": [2.12, 2.28, 2.35], "O15–Mo(s)": [2.15, 2.39], "N16–Mo(s)": [2.03, 2.04, 2.16], "O17–Mo(s)": [2.08]}, "own_bonds_Å": {"Mo1–C2": 2.36, "Mo1–C4": 2.34, "C2–C4": 1.42, "Mo1–C6": 2.32, "C4–C6": 1.43, "Mo1–C8": 2.36, "C6–C8": 1.43, "Mo1–C10": 2.39, "C2–C10": 1.43, "C8–C10": 1.42, "Mo1–C12": 2.01, "C12–O13": 1.32, "Mo1–C14": 2.04, "C14–O15": 1.34, "N16–O17": 1.42}, "bader_charge_e": -2.64, "bader_charges_e": {"Mo1": 1.2, "C2": -0.12, "C4": -0.1, "C6": -0.12, "C8": -0.11, "C10": -0.1, "C12": -0.11, "O13": -1.06, "C14": -0.19, "O15": -1.06, "N16": -0.67, "O17": -0.66}, "work_function_eV": {"the_layer_alone": 5.25, "with_it": 4.71}, "wavenumbers_cm-1": "79i 44 59 86 128 138 151 173 221 274 299 316 319 344 347 356 369 386 435 451 459 518 554 567 585 591 782 807 820 821 833 842 911 919 997 1005 1049 1053 1112 1118 1182 1248 1346 1352 1412 1423 3138 3140 3151 3153 3161", "to_the_nearest_spectators_Å": ["O15–O(l) 2.69", "N16–O(l) 2.82", "O15–O(l) 2.82"]}}, "doubts": ["Some of these results are doubtful; see the notes after them."], "notes_on_the_results": {"doubts": ["In rev-vdW-DF2 1 of 4 starts of MoCp(CO)2(NO)* didn't stay as they were. The lowest of those became MoCpN(CO)2* + O*, 2.84 eV below the given state, which may be short-lived.", "In rev-vdW-DF2 2 of 4 starts of MoCp(CO)2(NO)* on the clean face didn't stay as they were. The lowest of those became MoCpN(CO)2* + O*, 3.82 eV below the given state, which may be short-lived.", "On PET-MAD 39 of 112 starts of MoCp(CO)2(NO)* on the clean face broke up, so it may split as it lands. Its state is only the lowest that stayed whole."]}, "run_times": ["a search for a fragment's layers with the learned potential PET-MAD (137 atoms): 3,365 s on 16 vCPUs (AMD EPYC).", "anneals by molecular dynamics, and relaxations with a learned potential, and not DFT (112 atoms): 127 s on one shared H100.", "relaxations with a learned potential, and not DFT (112 atoms): 1 s on one shared H100.", "rev-vdW-DF2 relaxation of a slab in our DFT code, 4 runs (112 atoms): 146 to 372 s each on 16 vCPUs (AMD EPYC, Intel Xeon).", "rev-vdW-DF2 single point on a slab in our DFT code, with a search for lower electronic states, 3 runs (112 atoms): 223 to 639 s each on 16 vCPUs (AMD EPYC, Intel Xeon).", "a search for a fragment's poses with the learned potential PET-MAD (117 atoms): 1,291 s on 16 vCPUs (AMD EPYC).", "a search for a step's saddles with the learned potential PET-MAD, 2 runs (117 to 129 atoms): 2,439 to 5,259 s each on 16 vCPUs (AMD EPYC).", "a search for a fragment's poses among spectators with the learned potential PET-MAD (129 atoms): 1,024 s on 16 vCPUs (AMD EPYC).", "rev-vdW-DF2 search for a saddle and its ends in our DFT code, with the learned potential PET-MAD choosing the steps (129 atoms): 2,429 s on 16 vCPUs (AMD EPYC).", "r²SCAN+rVV10 single point on a slab in our DFT code, with a search for lower electronic states, 2 runs (112 to 129 atoms): 428 to 1,245 s each on 16 vCPUs (Intel Xeon).", "optB88-vdW single point on a slab in our DFT code, with a search for lower electronic states, 2 runs (112 to 129 atoms): 105 to 148 s each on 16 vCPUs (AMD EPYC).", "RPBE single point on a slab in our DFT code, with a search for lower electronic states, 2 runs (112 to 129 atoms): 120 to 463 s each on 16 vCPUs (Intel Xeon).", "a run of our DFT code that needed more memory (129 atoms): 342 s on 16 vCPUs (AMD EPYC).", "rev-vdW-DF2 single point on a slab in our DFT code, with a search for lower electronic states (129 atoms): 646 s on 32 vCPUs (Intel Xeon).", "rev-vdW-DF2 force constants of an adsorbate by finite differences in our DFT code, 3 runs (129 atoms): 1,344 to 2,328 s each on 16 vCPUs (AMD EPYC, Intel Xeon)."]}